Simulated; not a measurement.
{"formula": "Ni8GaAs2", "space_group": "Immm", "property": "plasma frequency and Fermi velocity", "method": {"name": "r²SCAN", "program": "The DFT code and BoltzTraP2 26.3.1", "known_error": "In our tests on 28 metals, its plasma frequencies missed the measured ones by 13% in the median and were mostly too high, most of all in the magnets Fe and FeSn, at 1.7 and 2.6 times the measured."}, "notes": ["BoltzTraP2 interpolated the bands from 4703 irreducible k-points. The sums over the Fermi surface are at 300 K, without spin–orbit coupling. The plasma frequency is Drude's, unscreened. All electrons are taken to have one mean free path λ, which isn't calculated. Correlations that make electrons heavier are left out."], "values": {"plasma_frequency_eV": 3.53, "rms_fermi_velocity_1e5_m_per_s": 3.4, "resistivity_times_mean_free_path_1e-16_ohm_m2": 14.2, "lowest_plasma_frequency_eV": 3.0, "highest_plasma_frequency_eV": 4.08, "resistivity_times_mean_free_path_along_best_axis_1e-16_ohm_m2": 10.9, "resistivity_times_mean_free_path_along_worst_axis_1e-16_ohm_m2": 18.6}, "structure": {"cell": {"a": 3.615, "b": 6.503, "c": 10.886}, "sites": [["Ni", "4g", 0, 0.2884, 0], ["Ni", "4i", 0, 0, 0.1512], ["Ni", "8l", 0, 0.2331, 0.3343], ["Ga", "2b", 0, 0.5, 0.5], ["As", "4j", 0.5, 0, 0.3242]], "relaxed_in": "r²SCAN", "starting_structure": "a calculated one from the Alexandria database"}, "ground_state": {"method": "r²SCAN", "program": "dft", "energy_above_hull_meV_per_atom": 36, "magnetic_order": "none"}, "notes_on_the_results": {"notes": ["The plasma frequency is 4.08 eV along b, 3.42 along c and 3.00 along a, with a root mean square of 3.53. On their own k-mesh, these sums have 0.48 states per eV and atom at the Fermi level.", "The resistivity times λ is 10.9 × 10⁻¹⁶ Ω m² along b, 15.2 along c and 18.6 along a, with a harmonic mean of 14.2."]}, "run_times": {"this_property": ["r²SCAN single point with band energies, 14 runs (11 atoms, 432 k-points): from 12 s (bands at 98 k-points) to 35 s (bands at 941 k-points) on 16 vCPUs (AMD EPYC), summing to 5.3 min.", "BoltzTraP2, band interpolation and Boltzmann transport, 4 runs (11 atoms): from 5 s (8 bands, 98 irreducible k-points) to 24 s (8 bands, 1,840 irreducible k-points) on 4 vCPUs (AMD EPYC), summing to 41 s.", "BoltzTraP2, band interpolation and Boltzmann transport (11 atoms, 8 bands, 4,703 irreducible k-points): 85 s on 32 vCPUs (AMD EPYC).", "Together these used 2.2 vCPU-hours."]}}